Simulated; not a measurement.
{"formula": "CsSmGeSe4", "space_group": "P2_12_12_1", "property": "Bader charges", "method": {"name": "r²SCAN+rVV10, with Bader's analysis of the density", "program": "our DFT code", "known_error": "In our tests on ten compounds of lanthanides with 4f in the core, our DFT code's charge on the lanthanide was 0.03 to 0.08 e higher than VASP's, and no other element's differed by more."}, "notes": ["A Bader charge is not an oxidation state: in a salt it's usually smaller, and in an alloy it also counts how the atoms share the space.", "Our own script averages the atoms' charges, and gives any maximum of the density on a bond between two like atoms of a non-metal or metalloid to those atoms.", "The remaining notes are on the crystal's structure and ground state.", "Sm is calculated as trivalent, with its 4f electrons held in the core, so their moment and levels are left out. Its PAW file is pslibrary's, regenerated with an added f projector that was set by agreement with VASP.", "Sm's empty 4f level may really lie below the conduction band, and narrow the gap.", "The gap in r²SCAN+rVV10 is usually too narrow, unless a real 4f level lies inside it."], "structure": {"cell": {"a": 6.713, "b": 7.075, "c": 18.255}, "sites": [["Cs", "4a", -0.0012, 0.0085, 0.0304], ["Sm", "4a", 0.2066, 0.5165, 0.7265], ["Ge", "4a", 0.2113, 0.0186, 0.336], ["Se", "4a", 0.0541, 0.7385, 0.8568], ["Se", "4a", 0.0636, 0.5154, 0.0867], ["Se", "4a", 0.0953, 0.2574, 0.8498], ["Se", "4a", 0.1037, 0.0812, 0.2161]], "relaxed_in": "r²SCAN+rVV10", "starting_structure": "a measured one from the Crystallography Open Database"}, "values": {"mean_charges_e": {"Cs": 0.82, "Sm": 1.9, "Ge": 1.01, "Se": -0.93}, "mean_basin_volumes_Å3": {"Cs": 39.5, "Sm": 18.9, "Ge": 14.6, "Se": 35.9}}, "ground_state": {"method": "r²SCAN+rVV10", "program": "our DFT code", "energy_above_hull_meV_per_atom": 0, "magnetic_order_without_4f_moments": "none"}, "run_times": {"this_property": ["Our DFT code, r²SCAN+rVV10 single point with Bader charges (28 atoms, 50 k-points): 59 s on 16 vCPUs (AMD EPYC)."]}}